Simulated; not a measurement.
{"formula": "MnSnVCl6", "space_group": "P-31c", "property": "relaxed structure and formation energy", "method": {"name": "r²SCAN+U+rVV10 (U = 1.7 eV on Mn and 1 eV on V)", "program": "dft", "known_error": "On oxides and halides with a U in our tests, it missed measured formation enthalpies by 0.03 eV per atom and volumes by 2% on average. Its competing phases and elements may have used any of our builds. Put on one zero, their energies agreed within 0.13 meV per atom in nine of ten, but about one magnetic run in fifty ended in another state."}, "notes": ["A learned potential took the relaxation's first steps, and DFT finished it. No distortion of lower symmetry was looked for, except any that an order of spins or orbitals brings, so the crystal may be unstable against one.", "The values with spin–orbit coupling rest on a further run, with no atom moved and the spins started along c. All the others leave it out.", "The hull is built from a list of measured and predicted phases of these elements, in the same method. Most of those were relaxed by a learned potential and then loosely by DFT, which in a few left the potential's cell as it was.", "The energies of the metals with a U, and of O₂, F₂ and Cl₂, each have a shift that is fitted to measured formation enthalpies.", "Our list of phases has no other structure of this formula, so none was compared.", "In our tests on five chlorides and bromides, the gap in r²SCAN with a U was up to 1.5 eV too narrow.", "With spin–orbit coupling a gap in r²SCAN+U+rVV10 is usually too narrow, so it needn't be nearer the real one than the gap without.", "r²SCAN+U+rVV10 can choose the wrong magnetic order, or give one to a crystal that really has none."], "structure": {"cell": {"a": 6.471, "c": 12.145}, "sites": [["Mn", "2c", "1/3", "2/3", 0.25], ["Sn", "2b", 0, 0, 0], ["V", "2d", "2/3", "1/3", 0.25], ["Cl", "12i", 0.0047, 0.3638, 0.6332]], "relaxed_in": "r²SCAN+U+rVV10 (U = 1.7 eV on Mn and 1 eV on V)", "before_relaxation": {"source": "a calculated one from the Alexandria database", "space_group": "P-31c", "cell": {"a": 6.488, "c": 12.4}, "sites": [["Mn", "2c", "1/3", "2/3", 0.25], ["Sn", "2b", 0, 0, 0], ["V", "2d", "2/3", "1/3", 0.25], ["Cl", "12i", 0.0063, 0.3661, 0.6362]]}}, "values": {"formation_energy_eV_per_atom": -1.438, "energy_above_hull_meV_per_atom": 29, "band_gap_eV": 2.53, "gap_is_direct": false, "least_direct_gap_eV": 2.56, "density_g_per_cm3": 3.3, "volume_Å3_per_atom": 24.47, "magnetic_order": "antiferromagnetic", "kind_of_order_is_decided_in_this_method": true, "net_moment_μB_per_formula_unit": 0.0, "formation_energy_with_spin_orbit_eV_per_atom": -1.434, "band_gap_with_spin_orbit_eV": 2.35, "dimensions_of_bonding": 3, "is_polar": false, "nearest_neighbours_Å": {"V–Cl": 2.49, "Mn–Cl": 2.53, "Sn–Cl": 2.84}, "neighbours": {"Mn": "6 Cl at 2.53 Å [MnCl₆ octahedron, angles 83 to 94°]", "Sn": "6 Cl at 2.84 Å [SnCl₆ octahedron]", "V": "6 Cl at 2.49 Å [VCl₆ octahedron, angles 85 to 94°]", "Cl": "1 V at 2.49 Å, 1 Mn at 2.53 Å (V–Cl–Mn 96°) and 1 Sn at 2.84 Å"}, "shortest_distances_of_other_pairs_Å": {"Mn–V": 3.74}, "lowest_mixture_of_other_formulas": [{"formula": "Mn3VCl8", "space_group": "R-3m", "share_of_atoms": 0.444, "formation_energy_eV_per_atom": -1.632, "structure_is_from": "Alexandria"}, {"formula": "SnCl2", "space_group": "Pnma", "share_of_atoms": 0.333, "formation_energy_eV_per_atom": -1.144, "structure_is_from": "the Materials Project"}, {"formula": "VCl2", "space_group": "P-3m1", "share_of_atoms": 0.222, "formation_energy_eV_per_atom": -1.623, "structure_is_from": "the Materials Project"}], "energy_above_that_mixture_meV_per_atom": 29}, "notes_on_the_results": {"notes": ["Through its 6 Cl, Mn shares edges with 3 V, and corners with 6 Sn. Through its 6 Cl, Sn shares corners with 6 Mn and 6 V. Through its 6 Cl, V shares edges with 3 Mn, and corners with 6 Sn.", "The formation energy is relative to Mn's fitted energy, grey Sn, V's fitted energy and Cl₂'s fitted energy.", "Occupations of the d shells' natural orbitals, out of 1 for each spin, with U = 1.7 eV on Mn and 1 eV on V: Mn, majority 1.00 × 3, 0.99 × 2 and minority 0.09 × 2, 0.03 × 2, 0.02; V, majority 0.99, 0.98 × 2, 0.16 × 2 and minority 0.13 × 2, 0.03 × 3.", "The band gap is indirect, from K to H. At their nearest, the two edges' k-points lie 0.26 Å⁻¹ apart. The least direct gap lies at H."]}, "run_times": {"relaxation_and_ground_state": ["The learned potential PET-OMat, first guess at the structure, which DFT may not use (18 atoms): 13 s on 4 vCPUs (Intel Xeon).", "r²SCAN+U+rVV10 single point, 7 runs (18 atoms, 32 k-points, spin-polarised): from 21 s to 48 s (both of those: light settings) on 4 vCPUs (Intel Xeon), summing to 4.4 min.", "r²SCAN+U+rVV10 single point, 12 runs (spin-polarised): from 6 s (36 atoms, 16 k-points, light settings) to 36 s (18 atoms, 108 k-points) on 16 vCPUs, summing to 3.4 min.", "r²SCAN+U+rVV10 relaxation (18 atoms, 32 k-points, spin-polarised, 7 steps): 34 s on 16 vCPUs (Intel Xeon).", "r²SCAN+U+rVV10 single point with band energies, 4 runs (18 atoms, spin-polarised): from 15 s (108 k-points, bands at 32 k-points) to 45 s (108 k-points, bands at 25 k-points) on 16 vCPUs, summing to 2.0 min.", "r²SCAN+U+rVV10+SOC single point with band energies, 2 runs (18 atoms, 18 k-points): 37 s (with a search for the band edges over many further k-points) and 38 s (bands at 10 k-points) on 16 vCPUs (Intel Xeon).", "Together these used 2.2 vCPU-hours."]}}